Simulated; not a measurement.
{"formula": "Gd", "space_group": "Cmme", "property": "altermagnetism and spin splitting", "method": {"name": "r²SCAN", "program": "dft", "known_error": "Its classing of a given order agreed with a second analysis for all 137 antiferromagnets in our tests, so it is as sure as the calculated order and structure."}, "notes": ["In the calculated order, spins are opposed in all of the Gd–Gd pairs at 3.47 Å and in none at 3.57 Å. The real crystal's pattern can be another.", "The remaining notes are on the crystal's structure and ground state.", "r²SCAN can choose the wrong magnetic order in a metal."], "values": {"is_altermagnet": false, "largest_spin_moment_within_a_sphere_μB": 7.73}, "measured": ["Measured on Gd (phase not stated): ordered moment 7 μB (for Gd, 4.2 K, neutron diffraction)."], "structure": {"cell": {"a": 3.778, "b": 6.05, "c": 5.962}, "sites": [["Gd", "4g", 0, 0.25, 0.2442]], "relaxed_in": "r²SCAN", "starting_structure": "a calculated one from the Materials Project"}, "ground_state": {"method": "r²SCAN", "program": "dft", "energy_above_hull_meV_per_atom": 96, "magnetic_order": "antiferromagnetic"}, "notes_on_the_results": {"notes": ["It isn't an altermagnet, since a translation takes one spin's atoms to the other's, which makes the two spins' bands the same at every k-point. None of the orders that were searched is one.", "The remaining notes are on the crystal's structure and ground state.", "The crystal's relaxation began in space group Im-3m with 1 atom in the primitive cell, and didn't keep that symmetry.", "Another structure of this formula, a measured one (COD 9010991) in space group P6_3/mmc, lies 96 meV per atom below the crystal."]}}